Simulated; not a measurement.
{"material": "amorphous SiO₂/largely crystalline HfO₂ with an oxide layer of 75% Nb and 25% Ga", "family": "dipole layers between amorphous silica and largely crystalline hafnia", "design": {"dopant": "Ga", "codopant": "Nb", "share": 75}, "added_cations_1e14_per_cm2": {"Ga": 1.81, "Nb": 5.44}, "method": "Learned potentials made this structure. NEP89 quenched the two films, and PET-MAD relaxed them, and then, with every mass set to 25 u, melted the middle of the stack at 5000 K, held it at 3200 K for 4.5 ps, cooled it to 1400 K in 9 ps and then to 100 K, and relaxed it. r²SCAN at 500 eV (PAW, Γ point, dipole correction) then relaxed it for up to 12 steps, towards 0.12 eV/Å. Atoms tagged 0 stayed where the potentials put them, and those tagged 2 moved as one body. The undoped stacks' and crystalline oxides' values were calculated beforehand in the DFT code, with the same PAW files. A threshold shift is the vacuum step of a blank, which is the same stack with a layer of HfO₂, less this stack's.", "check_against_measurements": "This method missed its check: for six elements, differences between mean shifts were 0.32 V off, where 0.25 was allowed and predicting no change gives 0.44. That supports a large change's direction, and not its size. The other quantities are unchecked. No measured shift was compared for Ga. No measured shift was compared for Nb.", "limits": "There is no silicon channel, gate metal or fixed charge, and the layer was put at the interface by hand. The potentials have no explicit long-range electrostatics. PET-MAD's energies favour large dipoles more than r²SCAN's do, so it probably exaggerates differences between layers. The slab's free faces can set its gap. The melt's height is fixed by an assumed volume for each oxide, which the added thickness mostly repeats.", "note": "This is one small glass. Its step scatters from glass to glass by 0.6 to 1.2 V, depending on the layer, so only the mean of many is a prediction. A state's shares are as the DFT code divides it among the atoms, and another division would give other shares.", "zero_of_the_shifts": "The blank only adds HfO₂ to HfO₂, which should shift nothing, yet its vacuum step lies 0.26 ± 0.05 V from that of the stack with no layer, for an unknown cause. So the zero of these shifts is unsure by about that much, and those from the blank were mostly more negative than the measured ones. This layer's mean shift is negative from the blank and positive from the stack with no layer, so the calculation doesn't show which way it moves a threshold.", "threshold_shift_of_all_cells_V": {"mean": -0.053, "standard_error": 0.064, "cells": 125, "mean_from_the_stack_with_no_layer": 0.201}, "r2SCAN": {"vacuum_step_hafnia_less_silica_eV": -1.435, "slab_gap_eV": 3.159, "highest_filled_state_shares": {"O": 0.94, "Si": 0.0, "Hf": 0.06, "Nb": 0.0, "Ga": 0.0}, "lowest_empty_state_shares": {"O": 0.32, "Si": 0.0, "Hf": 0.03, "Nb": 0.64, "Ga": 0.0}, "threshold_shift_V": -0.065, "largest_force_left_eV_per_angstrom": 0.096, "dopants": {"Ga": {"effective_coordination_number": 3.98, "oxygen_bond_angstrom": 1.862, "share_of_its_oxygens_on_Si": 0.25, "share_of_its_oxygens_on_Hf": 0.12}, "Nb": {"effective_coordination_number": 4.69, "oxygen_bond_angstrom": 1.922, "share_of_its_oxygens_on_Si": 0.19, "share_of_its_oxygens_on_Hf": 0.54}}, "Si_O_Si_bridges": 44, "oxygens_on_one_Si": 8, "O_O_bonds": 0}, "structure_from_the_learned_potentials": {"cell_angstrom": [10.5, 10.5, 30.0], "elements": "O Si O O O O Si O O O Si O O O Si O O Si O Si O Si O O O Si O Si Si O Si Si O O O O Si O O O O O Si O O O O O Si Si Si Si O O O O O O O O Si O O Si Si Si O O Si O Si O O Hf O Hf Hf Hf Hf O Hf O Hf Hf O O Hf O Hf O Hf O Hf O O Hf O O O Hf O Hf O O O O O O O O O O Hf O O O O O O O O O O O Hf Hf Hf O Hf O O Hf O O O O Hf O Hf O Hf O O O O O Nb O Nb Nb Nb O O O O O O O O Ga O O O Nb Ga O O O Nb O", "tags": "01010000100110100100010101110100001000111101111011010101101111101001001111221122122112121211222211111221222112212122211112221221111212111222212111111111111111111111111111", "positions_angstrom": [[2.121, 7.28, 5.36], [6.942, 8.564, 9.927], [10.264, 1.556, 8.095], [5.814, 3.661, 13.476], [2.691, 8.242, 7.849], [8.355, 8.876, 6.914], [4.831, 10.38, 6.243], [0.05, 10.174, 6.134], [2.464, 7.584, 16.013], [6.27, 8.581, 8.482], [0.687, 0.964, 6.871], [3.982, 10.421, 12.687], [1.443, 2.637, 10.049], [10.127, 7.461, 5.731], [2.734, 7.501, 10.942], [0.096, 8.623, 8.147], [5.405, 4.219, 6.51], [5.422, 6.197, 10.197], [1.073, 3.748, 7.7], [0.381, 2.865, 8.854], [3.674, 9.359, 5.665], [8.85, 2.742, 10.887], [3.021, 3.514, 5.837], [6.786, 7.051, 10.443], [0.8, 4.905, 5.376], [4.442, 3.525, 14.343], [4.756, 1.183, 17.263], [6.638, 4.503, 12.366], [0.868, 6.426, 5.943], [5.491, 5.077, 11.355], [1.425, 3.586, 6.124], [3.498, 0.993, 8.466], [4.831, 1.484, 5.769], [4.603, 10.494, 7.836], [8.487, 9.128, 10.009], [6.742, 6.724, 6.752], [9.913, 8.779, 6.684], [4.023, 2.496, 8.068], [3.473, 0.736, 10.045], [1.658, 3.96, 12.341], [8.507, 10.156, 12.486], [8.488, 7.926, 13.98], [6.857, 8.356, 6.996], [2.696, 6.489, 12.18], [9.073, 5.609, 15.317], [9.548, 3.474, 9.605], [4.202, 7.259, 10.312], [1.055, 6.288, 7.562], [2.166, 5.295, 13.148], [8.007, 6.398, 14.397], [1.317, 7.613, 8.452], [8.227, 9.538, 13.941], [0.813, 2.128, 5.721], [2.448, 9.085, 11.152], [2.126, 0.716, 7.614], [1.897, 1.168, 12.089], [10.067, 2.465, 11.95], [6.137, 9.443, 6.0], [8.245, 1.304, 10.445], [1.514, 7.104, 9.954], [2.983, 0.084, 11.426], [7.635, 3.566, 11.51], [9.76, 2.845, 16.156], [5.452, 5.758, 7.123], [7.954, 10.338, 11.0], [3.242, 7.932, 6.332], [4.287, 6.706, 6.516], [6.388, 9.795, 10.881], [4.372, 2.923, 6.525], [5.309, 5.519, 8.73], [1.165, 2.582, 11.662], [6.583, 6.519, 15.215], [2.557, 1.489, 19.091], [4.279, 5.724, 19.354], [2.607, 3.411, 22.619], [4.357, 4.825, 23.105], [0.931, 5.791, 19.281], [9.48, 3.308, 20.438], [4.357, 10.072, 23.118], [6.111, 5.937, 22.825], [6.322, 8.189, 20.538], [9.606, 3.407, 22.623], [0.857, 4.822, 23.105], [2.714, 8.435, 20.507], [3.865, 2.03, 14.287], [2.606, 0.685, 22.822], [7.88, 0.494, 19.451], [4.356, 8.698, 24.59], [0.7, 0.696, 19.311], [7.853, 3.45, 24.578], [4.451, 0.573, 19.322], [4.419, 2.053, 20.707], [9.608, 2.156, 24.207], [2.606, 8.659, 22.635], [4.353, 3.453, 24.576], [0.858, 10.07, 23.118], [7.007, 1.828, 16.237], [6.344, 1.804, 18.988], [0.762, 2.138, 20.737], [9.719, 8.265, 20.607], [1.769, 9.32, 14.026], [7.859, 4.823, 23.108], [0.856, 6.257, 24.636], [7.888, 9.753, 21.046], [4.357, 1.014, 24.635], [6.104, 3.412, 22.621], [6.104, 8.66, 22.635], [0.672, 4.621, 20.918], [7.824, 4.482, 20.894], [0.858, 1.013, 24.637], [0.86, 3.451, 24.576], [6.107, 9.754, 19.228], [2.607, 7.404, 24.214], [4.379, 4.555, 21.024], [7.862, 6.256, 24.639], [9.607, 0.68, 22.827], [6.109, 0.685, 22.825], [8.075, 7.266, 20.607], [0.99, 7.209, 20.806], [7.882, 1.977, 20.886], [3.933, 9.875, 15.677], [9.608, 5.935, 22.821], [9.605, 8.656, 22.634], [4.357, 6.258, 24.634], [6.194, 3.231, 20.553], [7.856, 10.07, 23.12], [6.107, 2.161, 24.206], [9.573, 9.718, 19.17], [2.612, 3.052, 20.524], [9.486, 1.796, 18.973], [4.467, 6.236, 17.223], [2.608, 2.161, 24.204], [4.149, 9.884, 20.99], [2.606, 5.937, 22.82], [1.028, 9.825, 20.821], [7.27, 4.569, 17.148], [6.146, 10.326, 16.31], [7.857, 1.011, 24.64], [9.608, 7.403, 24.214], [0.857, 8.698, 24.59], [6.109, 7.406, 24.216], [2.674, 7.038, 18.81], [7.852, 8.697, 24.592], [10.336, 8.194, 15.918], [4.83, 3.758, 15.922], [1.43, 1.37, 14.91], [10.356, 1.151, 15.782], [6.112, 6.711, 19.042], [3.0, 0.232, 14.312], [9.385, 8.636, 17.383], [5.826, 2.825, 17.195], [4.386, 7.28, 20.749], [9.941, 4.605, 18.493], [7.599, 5.618, 13.034], [0.427, 0.162, 17.257], [8.011, 7.387, 17.311], [10.284, 7.436, 18.611], [7.947, 10.069, 17.297], [3.211, 9.427, 18.597], [1.157, 7.729, 14.708], [9.296, 10.434, 14.817], [2.543, 4.49, 19.089], [5.39, 4.052, 18.767], [3.673, 8.115, 17.192], [9.133, 4.473, 16.766], [3.428, 4.731, 13.993], [6.762, 9.883, 14.519], [5.56, 8.423, 16.883], [6.425, 6.336, 17.098], [1.06, 6.058, 14.032]]}, "structure_after_r2SCAN": {"cell_angstrom": [10.5, 10.5, 30.0], "elements": "O Si O O O O Si O O O Si O O O Si O O Si O Si O Si O O O Si O Si Si O Si Si O O O O Si O O O O O Si O O O O O Si Si Si Si O O O O O O O O Si O O Si Si Si O O Si O Si O O Hf O Hf Hf Hf Hf O Hf O Hf Hf O O Hf O Hf O Hf O Hf O O Hf O O O Hf O Hf O O O O O O O O O O Hf O O O O O O O O O O O Hf Hf Hf O Hf O O Hf O O O O Hf O Hf O Hf O O O O O Nb O Nb Nb Nb O O O O O O O O Ga O O O Nb Ga O O O Nb O", "tags": "01010000100110100100010101110100001000111101111011010101101111101001001111221122122112121211222211111221222112212122211112221221111212111222212111111111111111111111111111", "positions_angstrom": [[2.121, 7.28, 5.36], [6.929, 8.602, 9.937], [10.264, 1.556, 8.095], [5.881, 3.703, 13.539], [2.691, 8.242, 7.849], [8.355, 8.876, 6.914], [4.831, 10.38, 6.243], [0.05, 10.174, 6.134], [2.514, 7.69, 16.211], [6.27, 8.581, 8.482], [0.687, 0.964, 6.871], [4.004, 10.49, 12.744], [1.442, 2.677, 10.064], [10.127, 7.461, 5.731], [2.732, 7.508, 10.979], [0.096, 8.623, 8.147], [5.405, 4.219, 6.51], [5.435, 6.2, 10.205], [1.073, 3.748, 7.7], [0.381, 2.865, 8.854], [3.674, 9.359, 5.665], [8.858, 2.782, 10.936], [3.021, 3.514, 5.837], [6.787, 7.08, 10.438], [0.8, 4.905, 5.376], [4.526, 3.564, 14.432], [4.809, 1.314, 17.433], [6.682, 4.589, 12.444], [0.868, 6.426, 5.943], [5.545, 5.105, 11.389], [1.425, 3.586, 6.124], [3.498, 0.993, 8.466], [4.831, 1.484, 5.769], [4.603, 10.494, 7.836], [8.458, 9.2, 10.069], [6.742, 6.724, 6.752], [9.913, 8.779, 6.684], [4.023, 2.496, 8.068], [3.462, 0.73, 10.051], [1.65, 3.98, 12.416], [8.418, 10.186, 12.572], [8.503, 8.02, 14.14], [6.857, 8.356, 6.996], [2.648, 6.491, 12.21], [9.089, 5.68, 15.422], [9.54, 3.46, 9.614], [4.193, 7.23, 10.347], [1.055, 6.288, 7.562], [2.198, 5.307, 13.226], [8.007, 6.494, 14.54], [1.317, 7.613, 8.452], [8.245, 9.63, 14.067], [0.813, 2.128, 5.721], [2.495, 9.094, 11.233], [2.126, 0.716, 7.614], [1.924, 1.209, 12.11], [10.09, 2.464, 11.964], [6.137, 9.443, 6.0], [8.151, 1.369, 10.562], [1.514, 7.152, 9.968], [3.006, 0.111, 11.469], [7.744, 3.705, 11.608], [9.858, 2.942, 16.282], [5.452, 5.758, 7.123], [7.883, 10.379, 11.079], [3.242, 7.932, 6.332], [4.287, 6.706, 6.516], [6.333, 9.81, 10.897], [4.372, 2.923, 6.525], [5.309, 5.519, 8.73], [1.183, 2.615, 11.682], [6.62, 6.639, 15.416], [2.619, 1.638, 19.278], [4.347, 5.881, 19.539], [2.674, 3.566, 22.806], [4.425, 4.98, 23.292], [0.998, 5.934, 19.461], [9.549, 3.452, 20.626], [4.424, 10.227, 23.305], [6.179, 6.092, 23.012], [6.388, 8.341, 20.729], [9.673, 3.562, 22.81], [0.924, 4.977, 23.292], [2.775, 8.582, 20.693], [3.977, 2.055, 14.421], [2.674, 0.84, 23.009], [7.942, 0.648, 19.625], [4.423, 8.853, 24.777], [0.764, 0.848, 19.478], [7.92, 3.604, 24.765], [4.513, 0.723, 19.507], [4.488, 2.201, 20.894], [9.675, 2.311, 24.394], [2.674, 8.814, 22.822], [4.421, 3.608, 24.763], [0.925, 10.226, 23.305], [7.081, 1.96, 16.435], [6.398, 1.956, 19.163], [0.826, 2.278, 20.92], [9.786, 8.427, 20.791], [1.877, 9.337, 14.147], [7.926, 4.978, 23.295], [0.924, 6.412, 24.823], [7.962, 9.908, 21.227], [4.425, 1.169, 24.822], [6.171, 3.568, 22.808], [6.172, 8.815, 22.822], [0.718, 4.775, 21.098], [7.891, 4.628, 21.074], [0.925, 1.168, 24.824], [0.927, 3.606, 24.763], [6.177, 9.903, 19.412], [2.675, 7.559, 24.401], [4.467, 4.707, 21.203], [7.93, 6.412, 24.826], [9.674, 0.835, 23.014], [6.176, 0.84, 23.012], [8.145, 7.424, 20.809], [1.052, 7.36, 20.995], [7.941, 2.122, 21.061], [4.003, 9.955, 15.823], [9.676, 6.09, 23.008], [9.672, 8.811, 22.821], [4.424, 6.413, 24.821], [6.26, 3.388, 20.729], [7.923, 10.225, 23.307], [6.175, 2.316, 24.393], [9.624, 9.867, 19.338], [2.68, 3.19, 20.714], [9.554, 1.95, 19.16], [4.539, 6.385, 17.412], [2.675, 2.316, 24.391], [4.208, 10.041, 21.174], [2.673, 6.092, 23.007], [1.086, 9.983, 20.996], [7.36, 4.691, 17.341], [6.216, 10.457, 16.495], [7.925, 1.166, 24.827], [9.676, 7.558, 24.401], [0.925, 8.853, 24.777], [6.176, 7.561, 24.403], [2.736, 7.183, 18.999], [7.92, 8.852, 24.779], [10.41, 8.293, 16.063], [4.924, 3.855, 16.006], [1.506, 1.394, 15.01], [10.421, 1.241, 15.884], [6.183, 6.863, 19.24], [3.081, 0.266, 14.415], [9.481, 8.775, 17.54], [5.872, 2.96, 17.352], [4.448, 7.436, 20.937], [10.036, 4.754, 18.62], [7.549, 5.749, 13.169], [0.445, 0.288, 17.402], [8.107, 7.507, 17.479], [10.376, 7.605, 18.788], [8.023, 10.188, 17.444], [3.282, 9.565, 18.773], [1.236, 7.766, 14.865], [9.357, 10.532, 14.891], [2.613, 4.638, 19.298], [5.453, 4.206, 18.916], [3.741, 8.254, 17.359], [9.202, 4.569, 16.899], [3.489, 4.73, 14.017], [6.81, 9.999, 14.706], [5.634, 8.566, 17.098], [6.513, 6.467, 17.302], [1.171, 6.077, 14.207]]}, "run_times": ["melt and quench of 2 cells with the learned potential PET-MAD, 64 runs (170 atoms): 2,083 to 6,668 s each on 4 vCPUs (AMD EPYC, Intel Xeon).", "r²SCAN relaxation, 128 runs (170 atoms): 102 to 1,479 s each on 16 vCPUs (AMD EPYC, Intel Xeon).", "HSE06 single point, 4 runs (170 atoms): 487 to 857 s each on 16 vCPUs (AMD EPYC, Intel Xeon)."]}